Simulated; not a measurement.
{"title": "Ti dissolved in Pd₂Si", "series": ["Guests in Pd₂Si, between the sites", "Guests in Pd₂Si, on the Pd site", "Guests in Pd₂Si, on the Si site", "Ti in silicides, between the sites", "Ti in silicides, on a metal's site", "Ti in silicides, on a non-metal's site"], "method": "Plane-wave PAW DFT in our DFT code, in a neutral periodic cell of the ideal crystal, of fixed size, at 0 K, with no zero-point energy or spin–orbit coupling. The learned potential PET-OMat-S 1.0 proposed starting structures, and gives none of the values. r²SCAN relaxed them with quicker settings: a 2×2×2 k-mesh, a smearing of 0.2 eV, coarser grids, larger cores for a host's late metals, and plane waves that fade out around 390 eV. r²SCAN's energies are single points at those structures, on a 6×6×5 mesh (interpolated from a coarser one) with that cutoff at 390 eV and a search for lower electronic and magnetic states, and are extrapolated from a smearing of 0.1 eV to none. PBEsol, RPBE and optB86b-vdW gave single points on the coarse mesh, with spin only where r²SCAN has moments and with those structures stretched to each one's own lattice, and take r²SCAN's correction for the mesh.", "definitions": "A solution energy is that of putting one guest atom in the crystal, and is positive where that costs energy. The guest comes from hexagonal close-packed Ti. A removed host atom goes to a reservoir at either of two limits. Each is where the host meets that pure element (face-centred cubic Pd; diamond-cubic Si) or, if that comes first, where the other element's vacancies cost nothing. Each method has its own limits, which are named as in r²SCAN. These are outer bounds, which ignore antisites, the host's other compounds and any that the guest would form. A relaxation volume is by how much the defect would swell the crystal at a fixed shape (which the bulk modulus also assumes), from the cell's pressure. The strain energy is roughly what that swelling would take off the solution energy, and hasn't been taken off. A route's highest saddle includes the making of any vacancy, and so is its activation energy in equilibrium, along its easiest direction. Routes and sites that aren't listed aren't compared, and may be lower.", "known_errors": "These solution energies haven't been checked against measurements. Interstitials' barriers in compounds haven't been checked against measurements. In compounds, activation energies were on average 51% off the measured ones, and 9 of 10 were too high. That misses our mark for the values. In tests, a final mesh 1.6 times as dense moved 9 solution energies by 0.03 eV on average (0.9% of their size, and 0.06 eV at most). Cells of twice the size moved 15 solution energies by 0.05 eV on average (1.4% of their size, and 0.19 eV at most). VASP in our DFT code's place moved 9 solution energies by 0.01 eV on average (0.3% of their size, and 0.03 eV at most).", "host": {"name": "Pd₂Si", "structure": "Fe₂P type", "space_group": "P-62m (189)", "r²SCAN lattice constants, Å": [6.468, 6.468, 3.505], "r²SCAN bulk modulus, GPa": 194, "supercell": "108 sites, at least 11.2 Å from their images", "formation energy, eV per atom": {"r²SCAN": -0.69, "PBEsol": -0.76, "RPBE": -0.66, "optB86b-vdW": -0.67}, "r²SCAN mean Bader charges, e": {"Pd": -0.39, "Si": 0.78}, "r²SCAN chemical potentials, in eV from the pure elements'": {"Pd-rich": {"Pd": 0.0, "Si": -2.08}, "Si-rich": {"Pd": -1.04, "Si": 0.0}}}, "sites": {"on the Pd site": {"solution energy, eV": {"against pure Pd": {"r²SCAN": 0.07, "PBEsol": 0.18, "RPBE": 0.1, "optB86b-vdW": 0.13}, "Pd-rich": {"r²SCAN": 0.07, "PBEsol": 0.18, "RPBE": 0.1, "optB86b-vdW": 0.13}, "Si-rich": {"r²SCAN": -0.97, "PBEsol": -0.97, "RPBE": -0.9, "optB86b-vdW": -0.88}}, "agreement": "r²SCAN, PBEsol, RPBE and optB86b-vdW put its value against pure Pd from 0.07 to 0.18 eV, a spread of 157% of r²SCAN's value.", "in r²SCAN": {"guest's nearest atoms' distances, Å": {"Si": [2.75, 2.75, 2.75, 2.75, 2.81], "Pd": [2.75, 2.75, 2.9, 2.9, 2.91, 2.91, 3.15, 3.2, 3.31, 3.38, 3.5, 3.5]}, "guest's Bader charge, e": 1.47, "guest's Bader volume, Å³": 10.3, "guest's moment, μB": 0.63, "relaxation volume, Å³": 2.8, "those distances in the perfect crystal, Å": {"Si": [2.55, 2.65, 2.65, 2.65, 2.65], "Pd": [2.82, 2.82, 2.85, 2.85, 2.85, 2.85]}, "guest's distance from the site, Å": 0.15, "largest move of a host atom, Å": 0.19, "strain energy of the fixed cell, eV": 0.0, "atoms around the guest (x y z from it, Å)": "Si 0.55 -1.90 1.90; Si 0.55 -1.90 -1.90; Si 0.55 1.92 1.90; Si 0.55 1.91 -1.90; Pd 2.05 0.00 1.84; Pd 2.05 0.00 -1.84; Si -2.81 0.01 0.00; Pd -1.84 1.46 1.70; Pd -1.84 1.46 -1.70; Pd -1.86 -1.45 1.70; Pd -1.86 -1.45 -1.70; Pd 2.33 2.12 0.00; Pd 2.38 -2.13 0.00; Pd -0.59 -3.26 0.00; Pd -0.63 3.32 0.00; Pd -0.18 0.01 3.49; Pd -0.18 0.01 -3.49", "each Wyckoff site's energy over the lowest, with the quicker settings, eV": [["3f", 1.24], ["3g", 0.0]]}}, "on the Si site": {"solution energy, eV": {"against pure Si": {"r²SCAN": 0.53, "PBEsol": 0.8, "RPBE": 0.53, "optB86b-vdW": 0.53}, "Pd-rich": {"r²SCAN": -1.55, "PBEsol": -1.49, "RPBE": -1.45, "optB86b-vdW": -1.49}, "Si-rich": {"r²SCAN": 0.53, "PBEsol": 0.8, "RPBE": 0.53, "optB86b-vdW": 0.53}}, "agreement": "r²SCAN, PBEsol, RPBE and optB86b-vdW put its value against pure Si from 0.53 to 0.80 eV, a spread of 51% of r²SCAN's value.", "in r²SCAN": {"guest's nearest atoms' distances, Å": {"Pd": [2.48, 2.48, 2.48, 2.7, 2.7, 2.71, 2.71, 2.71, 2.72]}, "guest's Bader charge, e": 1.55, "guest's Bader volume, Å³": 9.4, "guest's moment, μB": 0.0, "relaxation volume, Å³": 4.8, "those distances in the perfect crystal, Å": {"Pd": [2.41, 2.41, 2.41, 2.65, 2.65, 2.65, 2.65, 2.65, 2.65]}, "guest's distance from the site, Å": 0.01, "largest move of a host atom, Å": 0.14, "strain energy of the fixed cell, eV": 0.01, "atoms around the guest (x y z from it, Å)": "Pd -2.44 -0.41 -0.01; Pd 1.58 -1.91 0.00; Pd 0.87 2.32 0.00; Pd -1.34 1.60 1.71; Pd -1.34 1.60 -1.73; Pd -0.71 -1.97 1.71; Pd -0.71 -1.96 -1.72; Pd 2.07 0.37 1.72; Pd 2.07 0.36 -1.72; Si 0.00 0.00 3.36; Si 0.00 0.00 -3.37", "each Wyckoff site's energy over the lowest, with the quicker settings, eV": [["2c", 0.0], ["1b", 0.91]]}}, "added, as an interstitial": {"solution energy, eV": {"r²SCAN": 0.05, "PBEsol": 0.22, "RPBE": 0.05, "optB86b-vdW": 0.11}, "agreement": "r²SCAN, PBEsol, RPBE and optB86b-vdW put it from 0.05 to 0.22 eV, a spread of 340% of r²SCAN's value.", "in r²SCAN": {"form": "The guest lies off the sites, 1.75 Å from the nearest. Empty or shared sites: Si (1.8 Å from the guest), Si (1.8 Å from the guest). An atom of Si (2.6 Å from the guest) lies off the sites, 2.39 Å from an atom of Pd. An atom of Si (2.6 Å from the guest) lies off the sites, 2.39 Å from an atom of Pd.", "guest's nearest atoms' distances, Å": {"Pd": [2.46, 2.46, 2.47, 2.91, 2.91, 2.91, 2.91, 2.92, 2.92], "Si": [2.58, 2.58]}, "guest's Bader charge, e": 1.4, "guest's Bader volume, Å³": 9.7, "guest's moment, μB": 0.0, "relaxation volume, Å³": 18.0, "atoms around the guest (x y z from it, Å)": "Pd 2.38 -0.60 0.00; Pd -1.73 -1.76 0.00; Pd -0.67 2.37 0.00; Si -0.01 0.00 2.58; Si -0.01 0.00 -2.58; Pd 0.79 -2.17 1.77; Pd 0.79 -2.17 -1.77; Pd 1.48 1.78 1.76; Pd 1.48 1.78 -1.77; Pd -2.29 0.41 1.76; Pd -2.29 0.41 -1.76", "strain energy of the fixed cell, eV": 0.13}}}, "compared": {"Pd-rich": {"lowest of these sites": {"r²SCAN": "Si site", "PBEsol": "Si site", "RPBE": "Si site", "optB86b-vdW": "Si site"}, "each route's highest saddle over the guest on its lowest site, eV": {"as an interstitial": {"r²SCAN": 4.04, "PBEsol": 4.31, "RPBE": 3.69, "optB86b-vdW": 4.06}, "by Pd vacancies": {"r²SCAN": 4.45, "PBEsol": 4.81, "RPBE": 4.19, "optB86b-vdW": 4.62}}, "lowest of these routes": {"r²SCAN": "as an interstitial", "PBEsol": "as an interstitial", "RPBE": "as an interstitial", "optB86b-vdW": "as an interstitial"}}, "Si-rich": {"lowest of these sites": {"r²SCAN": "Pd site", "PBEsol": "Pd site", "RPBE": "Pd site", "optB86b-vdW": "Pd site"}, "each route's highest saddle over the guest on its lowest site, eV": {"as an interstitial": {"r²SCAN": 3.47, "PBEsol": 3.79, "RPBE": 3.13, "optB86b-vdW": 3.45}, "by Pd vacancies": {"r²SCAN": 1.79, "PBEsol": 1.99, "RPBE": 1.65, "optB86b-vdW": 1.99}}, "lowest of these routes": {"r²SCAN": "by Pd vacancies", "PBEsol": "by Pd vacancies", "RPBE": "by Pd vacancies", "optB86b-vdW": "by Pd vacancies"}}}, "run_times": ["r²SCAN relaxation of the perfect supercell, in our DFT code (108 atoms): 83 s on 16 vCPUs (AMD EPYC).", "r²SCAN single points at the full cutoff, on the fine mesh with a search for lower electronic states, and on the coarse mesh, in our DFT code, 7 runs (108 to 109 atoms): 24 to 41 s each on one H100.", "single points in PBEsol, RPBE, optB86b-vdW, in our DFT code, 4 runs (108 to 109 atoms): 11 to 32 s each on one H100.", "relaxations of a reference crystal or molecule in each functional, in our DFT code, 8 runs (1 to 9 atoms): 5 to 43 s each on 8 vCPUs (AMD EPYC, Intel Xeon).", "a search for single sites' forms with the learned potential PET-OMat-S 1.0, which only proposes structures, 2 runs (108 atoms): 150 to 170 s each on 4 vCPUs (AMD EPYC).", "r²SCAN relaxations of one site, in our DFT code, 2 runs (108 atoms): 478 to 1,082 s each on 8 vCPUs (AMD EPYC 9755).", "a search for forms and paths with the learned potential PET-OMat-S 1.0, which only proposes structures, 2 runs (109 atoms): 821 to 1,008 s each on 8 vCPUs (AMD EPYC, Intel Xeon).", "a stretch of the search for the lowest path, which is many r²SCAN relaxations and elastic bands, in our DFT code (109 atoms): 1,443 s on one H100."]}